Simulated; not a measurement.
{"formula": "LaZr2Sn", "space_group": "Cmcm", "property": "phonon-limited electrical resistivity", "method": {"name": "An attempt at harmonic phonons and their coupling to each spin's electrons by linear response in PBEsol, without spin–orbit coupling", "program": "dft", "known_error": "It leaves out magnons and disorder of the spins, and in our tests it gave 0.24 to 0.79 times the measured resistivities of seven magnets that are ordered at 300 K, and Fe's current a polarisation of 21%, against 77% measured in a film (arXiv:2412.20531)."}, "notes": ["It's in PBEsol since we don't run r²SCAN's linear response on magnets.", "The remaining notes are on the crystal's structure and ground state.", "r²SCAN can give a metal moments that are too large, or that the real one lacks, and can choose the wrong order."], "caution": "The crystal's structure or ground state is in some doubt; see the notes after the results.", "values": {"resistivity_300K_microohm_cm": null}, "structure": {"cell": {"a": 4.499, "b": 22.177, "c": 4.49}, "sites": [["La", "4c", 0, 0.1926, 0.25], ["Zr", "4c", 0, 0.5495, 0.25], ["Zr", "4c", 0, 0.9504, 0.25], ["Sn", "4c", 0, 0.3498, 0.25]], "relaxed_in": "r²SCAN", "starting_structure": "a guess, made by putting other elements into another crystal's structure, and relaxing or resizing it with learned potentials"}, "ground_state": {"method": "r²SCAN", "program": "dft", "energy_above_hull_meV_per_atom": 0, "magnetic_order": "ferromagnetic", "kind_of_order_is_decided_in_this_method": false}, "notes_on_the_results": {"notes": ["No value is given. Its moments change by 100% with the smearing and k-points of the linear response, so they are too fragile for it. For the linear response, the crystal was first relaxed again in PBEsol, where its volume is 4.9% smaller. The moments within its atoms' spheres are 43% below the ground state's, and its net moment is 0.36 μB per formula unit, against the ground state's 0.52.", "The remaining notes are on the crystal's structure and ground state.", "The magnetic order is undecided, since the lowest states are too close to rank with confidence."]}, "run_times": {"this_property": ["PBEsol single point, 2 runs (8 atoms, spin-polarised): 10 s (48 k-points) and 37 s (480 k-points) on 4 vCPUs (Intel Xeon).", "PBEsol relaxation (8 atoms, 243 k-points, spin-polarised, 6 steps): 25 s on 16 vCPUs (Intel Xeon).", "PBEsol DFPT electron–phonon coupling with its ground state and Boltzmann resistivity, stopped by an error (8 atoms, 243 k-points, 9-point q-mesh, spin-polarised): 19 min on 60 vCPUs (AMD EPYC).", "Together these used 19 vCPU-hours."]}}